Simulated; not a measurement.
{"material": "amorphous SiO₂", "defect": "Tl in place of Si", "method": "These results are calculated by density functional theory, in the hybrid HSE06 unless a key names another functional. The film is modelled by 6 periodic cells, with no surface, which were chosen from 12 for a low energy, a wide gap and few dangling bonds. First the learned potential PET-MAD-S 1.6 quenched them from the melt at about 80 K/ps, with springs to keep hot anions from pairing. r²SCAN then aged each by keeping whichever of over 100 local disturbances lowered it, and r²SCAN+rVV10 relaxed it to zero stress. Plain r²SCAN then relaxed its atoms once more. Each site is a random Si atom of a cell. The film only relaxes about the defect, and isn't melted or annealed with it, so an impurity that was there during growth may be bonded otherwise. Our plane-wave PAW DFT code relaxed each charge at fixed volume and spin, first in r²SCAN (500 eV) from distorted starts and from the neighbouring charges' structures, and then in HSE06 (450 eV) from the best of those, at the k-point (¼, ¼, ¼), with Γ too for the band edges. Spin–orbit coupling and zero-point motion are left out. Charged cells have Kumagai and Oba's correction, and vertical levels that of Gake et al., both in our own code, with the film's dielectric constants from perturbation theory in r²SCAN, at Γ in one to three of its cells.", "known_error": "In our tests, mostly on vacancies, H and main-group guests in oxides and nitrides, a site's thermodynamic level in HSE06 moved by 0.05 eV in VASP at the same structures (root mean square), by 0.2 in a cell four times as large, and by 0.2 with 60% more starts, which moved a mean of six sites by 0.1. Most hardly moved, and a few by 1 eV or more. Those starts moved HSE06's vertical levels by 0.4 eV, and formation energies in both HSE06 and r²SCAN by 0.2, apart from two sites in Si₃N₄. Where we compared them, HSE06's gaps of such cells lay from about 1.5 eV under measured ones (SiO₂ and AlN) to about 1 over (Nb₂O₅), so whether a level near an edge is in a real film's gap isn't settled.", "check_against_measurements": "In HSE06, eleven vertical levels in amorphous oxides were 0.9 eV from measured absorption, photoemission and detrapping energies (root mean square), which misses our bar of 0.6, though an absorption also has the attraction that these leave out. The error in a change was 1.2 eV, against 2.1 for predicting none. HSE06's thermodynamic levels in two silicate glasses failed against redox potentials in melts: under 80% of pairs were in order, and changes were worse than predicting none. A melt compensates each charge and these cells don't, and the errors follow the defect's charge, by about 1 eV for each unit.", "warnings": ["Some of these results are doubtful; see the notes after them."], "definitions": "A level is the Fermi level at which two relaxed charges are equal in energy, whatever barrier lies between them. A vertical level keeps the atoms of its first charge, and has no attraction between electron and hole. Each method's edges are its own highest filled and lowest empty levels of the same cell with nothing added. They can be tail states, and they and the film's own traps can lie on the miscoordinated atoms that a fast quench leaves. U is the level at which a charge gains an electron less that at which it loses one. It is given only at sites where every carrier is on or beside the defect, and the spin on the Tl changes in both steps with no bond between anions made or broken, so its mean needn't be the difference of the mean levels. A carrier counts as spread if under about half of it lies in a sphere of 15 atoms' volume. So small a cell can't hold a shallow, hydrogen-like state. A state with no unpaired electron is spin-restricted. Each method has its own state of each charge, which is the lowest that it found, except that one with a spread carrier has to be 0.7 eV lower to count, and one with a carrier trapped elsewhere 0.5 eV. Charges that weren't tried can be lower, as the film itself can trap further carriers. A bond is any contact within 0.45 Å of the covalent radii's sum that no third atom bridges at over 80°. Formation energies have the Fermi level at the method's own valence edge, and exchange atoms with hcp Tl and Si. They leave out what the glass itself gained, where undoing the defect shows a gain. If the Tl held all the change, its formal valence would be the charge plus 4. An atom's spin or share is that in its Voronoi cell.", "charges_tried": ["0", "−1", "−2"], "charges_left_out_as_too_large_for_the_cell": ["−3"], "site": "4 of 6", "place_angstrom": [7.95, 9.63, 0.71], "bonds_of_the_Si_that_was_there_in_r2scan": "O at 1.61, O at 1.62, O at 1.62, O at 1.63 Å", "the_host_cells_atoms_by_number_of_bonds_in_r2scan": {"O": {"2": 72}, "Si": {"4": 36}}, "structure_before_relaxing_made_from_the_r2scan_host": {"lattice_angstrom": [[11.41, 0.223, 0.147], [0.223, 12.046, -0.093], [0.147, -0.094, 12.041]], "positions_angstrom": {"O1": [6.45, 6.72, 9.76], "O2": [2.23, 5.91, 9.3], "O3": [4.02, 2.93, 5.45], "O4": [10.4, 8.56, 7.47], "O5": [5.74, 7.65, 3.22], "O6": [7.11, 5.96, 4.76], "O7": [0.32, 7.21, 5.34], "O8": [8.82, 6.35, 10.98], "O9": [1.37, 2.46, 5.57], "O10": [2.19, 7.84, 0.59], "O11": [10.82, 7.59, 9.81], "O12": [8.54, 3.82, 3.38], "O13": [9.56, 9.75, 0.67], "O14": [0.62, 6.13, 2.06], "O15": [2.11, 3.49, 10.1], "O16": [2.99, 0.72, 0.73], "O17": [9.32, 1.79, 11.4], "O18": [7.53, 3.39, 10.34], "O19": [2.1, 5.39, -0.1], "O20": [8.38, 8.29, 9.2], "O21": [4.98, 0.57, 4.84], "O22": [0.73, 9.84, 1.33], "O23": [10.17, 10.09, 9.67], "O24": [11.16, 5.97, 7.54], "O25": [3.62, 11.52, 2.97], "O26": [10.0, 3.88, 6.52], "O27": [7.49, 8.54, 4.92], "O28": [10.43, 8.42, 2.69], "O29": [8.2, 3.86, 0.78], "O30": [3.13, 5.92, 2.19], "O31": [2.86, -0.24, 10.22], "O32": [2.95, 11.1, 7.57], "O33": [11.42, 5.29, 10.76], "O34": [10.65, 7.32, 0.34], "O35": [8.27, 2.16, 5.46], "O36": [7.47, 8.48, 11.68], "O37": [3.11, 10.21, 0.08], "O38": [9.35, 5.94, 2.15], "O39": [6.85, 1.59, 12.06], "O40": [8.44, 2.44, 8.03], "O41": [0.8, 11.22, 8.96], "O42": [5.89, 10.27, 3.75], "O43": [2.76, 7.3, 4.4], "O44": [5.35, 11.64, 11.32], "O45": [9.19, 6.81, 5.99], "O46": [11.1, 11.71, 11.49], "O47": [2.26, 4.69, 4.49], "O48": [6.73, 4.58, 8.16], "O49": [2.59, 4.38, 7.09], "O50": [1.54, 11.88, 5.49], "O51": [7.61, 9.15, 2.22], "O52": [5.39, 0.44, 1.81], "O53": [3.8, 2.08, 2.99], "O54": [6.28, 2.6, 3.87], "O55": [11.81, 1.99, 10.95], "O56": [10.29, 11.2, 2.79], "O57": [11.46, 3.49, 8.66], "O58": [3.84, 10.42, 5.31], "O59": [6.74, 5.4, 2.25], "O60": [1.11, 9.35, 10.81], "O61": [11.14, 1.33, 4.03], "O62": [2.44, 7.03, 6.97], "O63": [10.72, 1.42, 1.46], "O64": [1.68, 9.3, 5.96], "O65": [4.7, 5.42, 4.09], "O66": [1.8, 1.4, 8.53], "O67": [9.22, 4.8, 8.84], "O68": [4.54, 5.96, 8.07], "O69": [8.6, 1.27, 3.06], "O70": [7.46, 11.13, 0.4], "O71": [6.77, 7.05, 7.12], "O72": [10.57, 1.37, 6.57], "Si73": [7.89, 2.45, 3.93], "Si74": [8.23, 4.77, 2.11], "Si75": [3.82, 0.72, 2.11], "Si76": [6.12, 0.23, 0.39], "Si77": [1.97, 6.35, 1.17], "Si78": [8.0, 2.65, 11.69], "Si79": [2.95, 5.78, 7.85], "Si80": [3.76, 11.54, 11.54], "Si81": [0.41, 1.15, 5.37], "Si82": [2.25, 11.88, 8.77], "Si83": [7.95, 3.77, 8.85], "Si84": [1.83, 7.72, 5.65], "Si85": [2.46, 10.69, 6.08], "Si86": [10.61, 7.2, 6.61], "Si87": [1.05, 2.46, 9.49], "Si88": [10.56, 6.99, 1.92], "Si89": [4.66, 11.19, 4.19], "Si90": [10.52, 4.55, 7.9], "Si91": [2.54, 3.59, 5.66], "Si92": [9.93, 8.66, 9.0], "Si93": [10.43, 6.55, 10.97], "Si94": [10.15, 0.79, 2.86], "Si95": [11.5, 10.68, 10.33], "Si96": [10.6, 9.87, 1.92], "Si97": [6.05, 6.09, 3.54], "Si98": [10.74, 1.23, 11.89], "Si99": [1.75, 9.32, 0.18], "Si100": [3.17, 5.84, 3.8], "Si101": [6.7, 8.92, 3.54], "Si102": [7.73, 7.46, 10.43], "Si103": [1.66, 4.98, 10.49], "Si104": [4.8, 2.09, 4.31], "Si105": [9.32, 2.41, 6.65], "Si106": [7.63, 7.13, 5.74], "Si107": [6.13, 6.09, 8.27], "Tl108": [7.95, 9.63, 0.71]}}, "gap_in_hse06_ev": 7.47, "gap_in_r2scan_ev": 6.37, "levels": [{"charges": "0/−1", "above_valence_edge_in_hse06_ev": 2.27, "below_conduction_edge_in_hse06_ev": 5.21, "above_valence_edge_in_r2scan_ev": 1.48, "notes_on_hse06": ["Here the spin changes on the atoms beside the Tl, and hardly on the Tl itself."]}, {"charges": "−1/−2", "above_valence_edge_in_hse06_ev": 6.3, "below_conduction_edge_in_hse06_ev": 1.17, "above_valence_edge_in_r2scan_ev": 5.25}], "vertical_levels": [{"from_charge": "0", "to_charge": "−1", "above_valence_edge_in_hse06_ev": 4.0, "below_conduction_edge_in_hse06_ev": 3.47}, {"from_charge": "−1", "to_charge": "0", "above_valence_edge_in_hse06_ev": 0.8, "below_conduction_edge_in_hse06_ev": 6.68}, {"from_charge": "−1", "to_charge": "−2", "above_valence_edge_in_hse06_ev": 8.08, "below_conduction_edge_in_hse06_ev": -0.61, "notes_on_hse06": ["Here it lies within the conduction band."]}, {"from_charge": "−2", "to_charge": "−1", "above_valence_edge_in_hse06_ev": 4.67, "below_conduction_edge_in_hse06_ev": 2.81}], "states_in_hse06": [{"charge": "0", "unpaired_electrons": 1, "carriers": "on or beside the defect", "lowest_of_the_charges_tried_at_fermi_levels": "below 2.27 eV", "formation_energy_in_r2scan_ev": 9.12, "bonds_of_the_added_Tl": "O at 2.04, O at 2.05, O at 2.08, O at 2.38 Å", "atoms_with_most_spin": [{"atom": "O13", "spin": 0.85, "from_the_added_atom_angstrom": 2.4, "bonds": "Si at 1.69, Tl at 2.38 Å"}], "other_minima": [{"uncorrected_energy_over_this_in_hse06_ev": 0.47, "unpaired_electrons": 1}, {"uncorrected_energy_over_this_in_hse06_ev": 0.6, "unpaired_electrons": 1}], "unpaired_electrons_tried_in_either_method": [1], "starts": {"HSE06": 3, "r²SCAN": 9}, "largest_force_ev_per_angstrom": 0.037, "relaxed_positions_of_atoms_that_moved_over_0.15_angstrom": {"O1": [6.46, 6.29, 9.67], "O4": [10.22, 8.52, 7.52], "O5": [5.81, 7.76, 3.3], "O13": [9.91, 9.77, 0.61], "O14": [0.6, 6.08, 1.85], "O17": [9.18, 1.8, 11.49], "O19": [2.27, 5.4, -0.16], "O20": [8.26, 8.21, 9.35], "O22": [0.97, 9.92, 1.44], "O27": [7.42, 8.53, 5.21], "O28": [10.64, 8.44, 2.7], "O29": [8.19, 4.02, 0.71], "O33": [11.47, 5.35, 10.93], "O34": [10.44, 7.46, 0.35], "O36": [6.9, 7.94, 11.64], "O37": [3.22, 10.19, -0.03], "O39": [6.66, 1.89, 12.12], "O42": [6.0, 10.32, 3.89], "O46": [10.96, 11.7, 11.52], "O48": [6.64, 4.28, 7.98], "O51": [7.95, 9.14, 2.65], "O67": [9.09, 4.8, 8.67], "O68": [4.49, 5.76, 8.0], "O70": [7.68, 11.56, 0.17], "O71": [6.76, 6.82, 7.14], "Si76": [6.16, 0.42, 0.32], "Si83": [7.93, 3.67, 8.74], "Si92": [9.8, 8.6, 9.07], "Si96": [10.84, 9.9, 2.01], "Si101": [6.82, 8.96, 3.76], "Si102": [7.58, 7.17, 10.42], "Si107": [6.07, 5.79, 8.18], "Tl108": [7.54, 9.58, 0.67]}}, {"charge": "−1", "unpaired_electrons": 0, "lowest_of_the_charges_tried_at_fermi_levels": "above 2.27 eV and below 6.30 eV", "formation_energy_in_r2scan_ev": 10.61, "correction_included_in_hse06_ev": 0.3, "bonds_of_the_added_Tl": "O at 2.08, O at 2.08, O at 2.10, O at 2.11 Å", "unpaired_electrons_tried_in_either_method": [0], "starts": {"HSE06": 1, "r²SCAN": 8}, "largest_force_ev_per_angstrom": 0.012, "relaxed_positions_of_atoms_that_moved_over_0.15_angstrom": {"O1": [6.45, 6.31, 9.7], "O4": [10.24, 8.57, 7.54], "O7": [0.29, 7.35, 5.41], "O8": [8.82, 6.2, 10.94], "O13": [9.95, 9.99, 0.66], "O14": [0.61, 6.06, 1.91], "O17": [9.11, 1.71, 11.59], "O20": [8.26, 8.18, 9.31], "O22": [0.97, 9.91, 1.5], "O23": [10.04, 10.01, 9.81], "O27": [7.35, 8.56, 5.22], "O28": [10.64, 8.43, 2.7], "O31": [2.64, -0.16, 10.3], "O32": [2.93, 11.26, 7.6], "O34": [10.5, 7.37, 0.34], "O36": [6.99, 8.02, 11.65], "O39": [6.57, 1.92, 12.08], "O41": [0.78, 10.88, 8.91], "O44": [5.24, 11.86, 11.19], "O46": [11.18, 11.87, 11.3], "O48": [6.63, 4.29, 8.02], "O51": [7.96, 9.14, 2.66], "O55": [11.54, 2.28, 11.06], "O56": [10.47, 11.2, 2.97], "O57": [11.36, 3.6, 8.7], "O60": [1.05, 9.34, 10.95], "O66": [1.4, 1.31, 8.63], "O67": [9.08, 4.84, 8.64], "O68": [4.51, 5.8, 7.99], "O70": [7.56, 11.57, 0.0], "O71": [6.79, 6.83, 7.17], "Si76": [6.07, 0.43, 0.24], "Si82": [2.06, 11.83, 8.82], "Si87": [0.85, 2.51, 9.55], "Si92": [9.79, 8.6, 9.09], "Si96": [10.79, 9.92, 2.0], "Si101": [6.81, 8.97, 3.73], "Si102": [7.6, 7.19, 10.44], "Si107": [6.09, 5.82, 8.21]}}, {"charge": "−2", "unpaired_electrons": 1, "carriers": "on or beside the defect", "lowest_of_the_charges_tried_at_fermi_levels": "above 6.30 eV", "formation_energy_in_r2scan_ev": 15.86, "correction_included_in_hse06_ev": 1.33, "bonds_of_the_added_Tl": "O at 2.19, O at 2.24, O at 2.27, O at 2.55 Å", "atoms_with_most_spin": [{"atom": "Tl108", "spin": 0.41}, {"atom": "O36", "spin": 0.24, "from_the_added_atom_angstrom": 2.3, "bonds": "Si at 1.57, Tl at 2.27 Å"}, {"atom": "O70", "spin": 0.11, "from_the_added_atom_angstrom": 2.2, "bonds": "Si at 1.56, Tl at 2.19 Å"}], "unpaired_electrons_tried_in_either_method": [1], "starts": {"HSE06": 1, "r²SCAN": 11}, "largest_force_ev_per_angstrom": 0.031, "relaxed_positions_of_atoms_that_moved_over_0.15_angstrom": {"O1": [6.5, 6.17, 9.6], "O4": [10.24, 8.63, 7.6], "O5": [5.87, 7.79, 3.27], "O7": [0.26, 7.33, 5.47], "O10": [2.4, 7.81, 0.75], "O13": [10.36, 10.07, 0.39], "O16": [2.95, 0.65, 0.86], "O17": [9.09, 1.77, 11.52], "O20": [8.23, 8.14, 9.28], "O21": [5.08, 0.65, 4.94], "O22": [1.17, 9.91, 1.66], "O23": [9.95, 9.99, 10.01], "O25": [3.68, 11.53, 3.15], "O27": [7.38, 8.58, 5.24], "O28": [10.62, 8.53, 2.56], "O29": [8.22, 4.06, 0.69], "O30": [3.12, 5.76, 2.19], "O31": [2.71, -0.27, 10.37], "O32": [2.7, 11.14, 7.73], "O36": [6.71, 7.87, 11.53], "O37": [3.38, 10.18, 0.14], "O39": [6.57, 2.0, 12.22], "O40": [8.57, 2.34, 8.03], "O41": [0.68, 10.68, 9.25], "O42": [5.92, 10.31, 3.97], "O44": [5.33, 11.91, 11.29], "O46": [11.3, 12.02, 11.38], "O48": [6.67, 4.23, 7.9], "O49": [2.45, 4.3, 7.08], "O51": [8.01, 9.31, 2.72], "O55": [11.5, 2.46, 11.18], "O56": [10.45, 11.25, 2.77], "O58": [3.92, 10.61, 5.58], "O60": [1.22, 9.31, 11.14], "O63": [10.6, 1.56, 1.52], "O65": [4.74, 5.59, 4.11], "O66": [1.25, 1.15, 8.85], "O67": [9.09, 4.79, 8.7], "O68": [4.49, 5.68, 7.95], "O70": [7.68, 11.7, 0.2], "O71": [6.69, 6.8, 7.09], "Si76": [6.14, 0.48, 0.37], "Si78": [7.88, 2.79, 11.72], "Si82": [1.9, 11.65, 9.04], "Si83": [7.93, 3.66, 8.75], "Si86": [10.54, 7.29, 6.73], "Si87": [0.83, 2.49, 9.62], "Si89": [4.73, 11.25, 4.37], "Si92": [9.76, 8.66, 9.16], "Si95": [11.3, 10.46, 10.88], "Si96": [10.95, 9.99, 1.88], "Si98": [10.58, 1.39, 11.95], "Si99": [2.01, 9.33, 0.39], "Si101": [6.86, 9.03, 3.74], "Si102": [7.52, 7.15, 10.4], "Si107": [6.08, 5.73, 8.12], "Tl108": [7.87, 9.53, 0.49]}}], "notes_on_the_results": {"warnings": ["HSE06 often shares a hole between two O in silica, as at five of our six sites of Al there, where spin resonance finds it on one."]}}